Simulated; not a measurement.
{"formula": "CrP4", "space_group": "C2/c", "property": "sound speeds, the Debye temperature, and rough estimates of the thermal conductivity", "method": {"name": "Christoffel's equation for sound, starting from the crystal as relaxed in r²SCAN", "program": "VASP 6.6.1", "run_in": "r²SCAN", "by_quantity": ["Debye temperature, longitudinal speed of sound, transverse speed of sound: r²SCAN, from the elastic constants"], "in_general": "The elastic constants, from strained cells in the ground state's own method, give the speeds and the Debye temperature. Cahill's model gives the conductivity of a glass, and Slack's formula a rough one for the crystal, with no scattering calculated and the anharmonicity guessed from Poisson's ratio. In our test on 51 measured crystals, with r²SCAN's elastic constants, Slack's was typically off by a factor of 2.6, either way. The ground state's own program gives the stresses. Our own scripts fit the elastic constants to them, and apply the published formulas."}, "values": {"longitudinal_sound_speed_of_a_polycrystal_in_km/s": 7.17, "shear_sound_speed_of_a_polycrystal_in_km/s": 4.37, "Debye_mean_of_the_sound_speeds_in_km/s": 4.61, "highest_sound_speed_in_any_direction_in_km/s": 9.18, "lowest_sound_speed_in_any_direction_in_km/s": 2.27, "acoustic_impedance_of_a_polycrystal_in_MRayl": 26.9, "Debye_temperature_from_the_elastic_constants_in_K": 549, "least_lattice_thermal_conductivity_at_300_K_by_Cahill's_model_in_W/(m_K)": 1.16, "lattice_thermal_conductivity_at_300_K_by_Slack's_formula_in_W/(m_K)": null}, "structure": {"cell": {"a": 5.189, "b": 10.842, "c": 5.954, "beta": 111.46}, "sites": [["Cr", "4e", 0, 0.0708, 0.25], ["P", "8f", 0.2275, 0.2721, 0.8125], ["P", "8f", 0.2276, 0.4167, 0.3191]], "relaxed_in": "r²SCAN", "starting_structure": "a calculated one from the Materials Project"}, "notes_on_the_results": {"notes": ["Sound, from the elastic constants by VASP's r²SCAN: in a polycrystal 7.17 km/s lengthwise and 4.37 in shear, from a bulk modulus of 97.1 GPa, a shear modulus of 71.6 GPa and a density of 3.75 g/cm³. Its acoustic impedance is 26.9 MRayl.", "The three waves' speeds in km/s are 8.79, 6.08 and 4.38 along a; 8.26, 6.14 and 2.27 along b; 6.47, 4.91 and 2.60 along c. Over all directions they range from 2.27 to 9.18.", "Debye temperature: 549 K, from a mean speed of 4.61 km/s, which is over the single crystal's directions and weights the slowest waves most.", "Cahill's model gives 1.16 W/(m K) at 300 K for the conductivity that its lattice would have as a glass, which is roughly the least that it could have.", "In r²SCAN it is a metal, whose electrons carry and scatter heat, so Slack's estimate is left out."]}, "run_times": {"this_calculation": ["The learned potential PET-OMat, finite-difference Hessian to precondition DFT's relaxation, 9 runs (10 atoms): 9 to 13 s each on 4 vCPUs (AMD EPYC), summing to 1.8 min.", "VASP, r²SCAN relaxation in a fixed cell for the elastic constants, 9 runs (10 atoms, 1,210 k-points, spin-polarised): from 14 min (2 steps) to 3.5 h (6 steps) on 32 vCPUs, summing to 13 h.", "Together these used 403 vCPU-hours."]}}